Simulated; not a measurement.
{"formula": "V3Au2", "space_group": "I4/mmm", "property": "dilute substitutional solute", "of": {"solute": "Cu"}, "method": {"name": "r²SCAN supercell, relaxed in a fixed cell and corrected for its strain", "program": "dft", "known_error": "In pure non-magnetic metals, plain r²SCAN missed 22 measured heats of solution by 0.13 eV on average and up to 0.5, 32 changes of volume by 0.6 Å³ and up to 3.8, with transition metals' the worst, and 18 bindings with a vacancy by 0.07 eV and up to 0.2, and all three heats at saturation were 0.3 to 0.7 eV too high; no compound was checked; no magnet was checked in this functional."}, "notes": ["One atom of Cu took the place of one of Au or V in an antiferromagnetic supercell of 60 atoms that repeats every 9.8 Å, and the atoms were relaxed in the fixed cell. Each of three unlike sites was calculated.", "An element's sites are numbered in the order in which the structure lists them.", "The values leave out spin–orbit coupling.", "The remaining notes are on the crystal's structure and ground state.", "r²SCAN can give a metal moments that are too large, or that the real one lacks, and can choose the wrong order."], "values": {"replaces": "Au", "heat_of_solution_from_its_element_eV": 0.22, "chemical_potential_of_the_replaced_atom_for_that_heat_from_its_element_eV": -0.21, "heat_of_solution_at_saturation_eV": 0.22, "change_of_volume_Å3_per_solute_atom": -5.5}, "structure": {"cell": {"a": 3.114, "c": 15.664}, "sites": [["V", "2a", 0, 0, 0], ["V", "4e", 0, 0, 0.4126], ["Au", "4e", 0, 0, 0.1897]], "relaxed_in": "r²SCAN", "starting_structure": "a calculated one from the Open Quantum Materials Database"}, "ground_state": {"method": "r²SCAN", "program": "dft", "energy_above_hull_meV_per_atom": 16, "magnetic_order": "antiferromagnetic"}, "notes_on_the_results": {"notes": ["Its heat of solution on Au is 0.22 eV, counted from fcc Cu (space group Fm-3m). That is for the growth of the host that favours the solute most, with a chemical potential, counted from the element at 0 K, of −0.21 eV for Au, in equilibrium with solid VAu₂ from the Materials Project and solid V₃Au from the Materials Project. The heat would be 0.63 eV on V1 and 0.82 eV on V2, in the growth that favours each. None of the compounds of Cu that were calculated would form first in that growth, so the heat at saturation is the same. The higher the heat at saturation, the less dissolves.", "With the Cu on Au, relaxing moves the nearest atoms: 5 V by 0.05 Å inwards; 8 Au by 0.05 Å inwards on average. The Cu ends 0.03 Å off the site, and as nearest neighbours has 5 V at 2.69 to 2.97 Å and 8 Au at 2.81 to 3.09 Å. By the cell's stress and the host's bulk modulus, each atom of Cu would shrink the crystal by 5.5 Å³, or 36% of a mean atom's volume. The Cu has next to no moment.", "On V1 the Cu would change the volume by +1.4 Å³, and has 12 V at 2.64 to 3.10 Å and 2 Au at 2.89 Å. On V2 it would change the volume by −1.7 Å³, and has 5 V at 2.60 to 2.67 Å and 4 Au at 2.71 Å.", "No site between the atoms was calculated. Each cell was relaxed again after the Cu had been pushed 0.3 Å off its place, so that no symmetry could hold it. That gained no more than 0.02 eV. A lower form may still have been missed. Zero-point motion and the entropy of vibrations are left out."]}, "run_times": {"this_property": ["Choice of a supercell: 6 s on 16 vCPUs (Intel Xeon).", "r²SCAN single point, 12 runs (spin-polarised): from 95 s (60 atoms, 24 k-points) to 13 min (60 atoms, 175 k-points) on 16 vCPUs (Intel Xeon), summing to 59 min.", "r²SCAN relaxation in a fixed cell, 9 runs (60 atoms, 24 k-points, spin-polarised): from 2.9 min (4 steps) to 5.8 min (5 steps) on 16 vCPUs (Intel Xeon), summing to 37 min.", "Together these used 25 vCPU-hours.", "Its runs, timed or not, include those on the perfect crystal, but not any shared ones behind its elements' energies and its competing phases."]}}